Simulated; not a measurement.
{"formula": "TaV4Mn5", "space_group": "P4/mmm", "property": "altermagnetism and spin splitting", "method": {"name": "r²SCAN", "program": "dft", "known_error": "Its classing of a given order agreed with a second analysis for all 137 antiferromagnets in our tests, so it is as sure as the calculated order and structure."}, "notes": ["The values leave out spin–orbit coupling.", "The remaining notes are on the crystal's structure and ground state.", "r²SCAN can give a metal moments that are too large, or that the real one lacks, and can choose the wrong order.", "r²SCAN's large moments on V made several metals' volumes over 5% too large in our tests."], "structure": {"cell": {"a": 2.958, "c": 15.585}, "sites": [["Ta", "1a", 0, 0, 0], ["V", "2g", 0, 0, 0.2102], ["V", "2g", 0, 0, 0.4036], ["Mn", "1d", 0.5, 0.5, 0.5], ["Mn", "2h", 0.5, 0.5, 0.1177], ["Mn", "2h", 0.5, 0.5, 0.3081]], "relaxed_in": "r²SCAN", "starting_structure": "a calculated one from the Alexandria database"}, "values": {"is_altermagnet": false, "largest_spin_moment_within_a_sphere_μB": 2.76}, "ground_state": {"method": "r²SCAN", "program": "dft", "energy_above_hull_meV_per_atom": 25, "magnetic_order": "antiferromagnetic"}, "notes_on_the_results": {"notes": ["In the calculated order, spins are opposed in all of the Mn2–V1 pairs at 2.54 Å and in all of the Mn3–V2 pairs at 2.57 Å. An element's sites are numbered as they come in the structure. The real crystal's pattern can be another.", "It isn't an altermagnet, since a translation takes one spin's atoms to the other's, which makes the two spins' bands the same at every k-point. None of the orders that were searched is one."]}}